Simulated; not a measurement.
{"material": "amorphous SiO₂/largely crystalline HfO₂ with an oxide layer of 75% Ga and 25% C", "family": "dipole layers between amorphous silica and largely crystalline hafnia", "design": {"dopant": "C", "codopant": "Ga", "share": 75}, "added_cations_1e14_per_cm2": {"C": 1.81, "Ga": 5.44}, "method": "Learned potentials made this structure. NEP89 quenched the two films, and PET-MAD relaxed them, and then, with every mass set to 25 u, melted the middle of the stack at 5000 K, held it at 3200 K for 4.5 ps, cooled it to 1400 K in 9 ps and then to 100 K, and relaxed it. r²SCAN at 500 eV (PAW, Γ point, dipole correction) then relaxed it for up to 12 steps, towards 0.12 eV/Å. Atoms tagged 0 stayed where the potentials put them, and those tagged 2 moved as one body. The undoped stacks' and crystalline oxides' values were calculated beforehand in the DFT code, with the same PAW files. A threshold shift is the vacuum step of a blank, which is the same stack with a layer of HfO₂, less this stack's. In trials with C alone, no chain of bonds joined the silica to the hafnia in 12 of 16 cells. The shift of such a cell is that of two separate faces with the oxide between them, and not of a bonded gate stack. About half of the carbon was free CO₂.", "check_against_measurements": "This method missed its check: for six elements, differences between mean shifts were 0.32 V off, where 0.25 was allowed and predicting no change gives 0.44. That supports a large change's direction, and not its size. The other quantities are unchecked. No measured shift was compared for C. No measured shift was compared for Ga.", "limits": "There is no silicon channel, gate metal or fixed charge, and the layer was put at the interface by hand. The potentials have no explicit long-range electrostatics. PET-MAD's energies favour large dipoles more than r²SCAN's do, so it probably exaggerates differences between layers. The slab's free faces can set its gap. The melt's height is fixed by an assumed volume for each oxide, which the added thickness mostly repeats.", "note": "This is one small glass. Its step scatters from glass to glass by 0.6 to 1.2 V, depending on the layer, so only the mean of many is a prediction. A state's shares are as the DFT code divides it among the atoms, and another division would give other shares.", "zero_of_the_shifts": "The blank only adds HfO₂ to HfO₂, which should shift nothing, yet its vacuum step lies 0.26 ± 0.05 V from that of the stack with no layer, for an unknown cause. So the zero of these shifts is unsure by about that much, and those from the blank were mostly more negative than the measured ones.", "threshold_shift_of_all_cells_V": {"mean": 0.051, "standard_error": 0.082, "cells": 126, "mean_from_the_stack_with_no_layer": 0.314}, "r2SCAN": {"vacuum_step_hafnia_less_silica_eV": 0.509, "slab_gap_eV": 2.211, "highest_filled_state_shares": {"O": 0.94, "Si": 0.01, "Hf": 0.0, "Ga": 0.04, "C": 0.0}, "lowest_empty_state_shares": {"O": 0.55, "Si": 0.45, "Hf": 0.0, "Ga": 0.0, "C": 0.0}, "threshold_shift_V": -2.895, "largest_force_left_eV_per_angstrom": 0.454, "dopants": {"C": {"effective_coordination_number": 2.99, "oxygen_bond_angstrom": 1.284, "share_of_its_oxygens_on_Si": 0.0, "share_of_its_oxygens_on_Hf": 0.5}, "Ga": {"effective_coordination_number": 3.96, "oxygen_bond_angstrom": 1.876, "share_of_its_oxygens_on_Si": 0.29, "share_of_its_oxygens_on_Hf": 0.48}}, "Si_O_Si_bridges": 44, "oxygens_on_one_Si": 7, "O_O_bonds": 0}, "structure_from_the_learned_potentials": {"cell_angstrom": [10.5, 10.5, 29.0], "elements": "O Si Si Si O O O Si O O O Si Si O Si O Si Si Si O Si O O Si O O O Si Si O O O O O Si O O Si O O Si O O O O Si O O Si O O O O Si O Si O O O Si Si O O Si O O O O O O O O Hf O O Hf O O O O Hf O O Hf Hf O Hf O O O Hf O Hf O O O O O Hf O Hf O O O Hf O O Hf O O Hf Hf O O Hf O O O O Hf Hf O O O O Hf O Hf O O Hf O O O Hf O O O Hf O Hf O O Hf O O Ga Ga O O O Ga O Ga O O O Ga O C O O O Ga C", "tags": "111000111110010001101110010110011100010110000011001010110000011100100001212122111212211222111112212121112212111121222211221111222212112222221121111111111111111111111", "positions_angstrom": [[4.563, 5.829, 14.423], [3.992, 4.954, 11.231], [6.468, 7.253, 9.249], [1.159, 3.825, 6.017], [6.919, 7.622, 6.033], [6.469, 1.469, 6.254], [9.988, 4.172, 9.92], [8.811, 3.469, 10.821], [9.964, 0.51, 13.348], [8.131, 0.317, 11.14], [3.581, 9.367, 11.117], [8.874, 3.632, 6.342], [10.361, 4.846, 8.518], [5.784, 10.29, 14.16], [3.841, 4.795, 5.821], [1.033, 4.197, 7.604], [7.846, 0.888, 6.932], [7.186, 1.075, 10.003], [4.027, 0.156, 10.218], [4.77, 3.497, 5.422], [7.004, 5.6, 11.789], [9.501, 2.843, 14.445], [1.503, 2.107, 13.208], [8.081, 8.376, 6.916], [1.217, 0.791, 8.254], [8.156, 4.482, 11.849], [1.856, 8.238, 7.434], [5.291, 8.8, 14.384], [0.49, 10.438, 9.34], [8.982, 2.022, 6.636], [10.392, 9.069, 8.886], [5.478, 4.858, 11.998], [5.6, 8.156, 10.264], [7.302, 6.644, 12.924], [2.26, 1.358, 7.151], [3.602, 4.779, 7.42], [3.718, 9.927, 8.644], [9.518, 0.822, 11.854], [2.317, 4.683, 5.228], [7.574, 2.66, 10.102], [2.876, 2.42, 12.37], [7.567, 8.204, 8.476], [1.594, 2.268, 6.002], [10.159, 4.002, 5.391], [4.715, 6.122, 5.499], [6.066, 3.047, 6.305], [3.696, 6.561, 11.138], [5.601, 0.676, 10.14], [0.318, 7.854, 7.91], [0.245, 6.421, 8.684], [0.251, 0.264, 10.823], [8.157, 9.908, 6.375], [2.826, 4.037, 11.893], [4.162, 3.597, 8.362], [9.668, 2.391, 11.624], [4.449, 8.012, 11.422], [7.372, 3.883, 5.781], [3.384, 2.216, 7.963], [7.768, 0.681, 8.517], [3.17, 9.232, 7.268], [5.41, 7.195, 6.509], [4.192, 4.186, 9.824], [7.066, 6.101, 10.216], [0.205, 1.769, 14.241], [5.585, 6.609, 8.024], [2.811, 0.039, 6.375], [3.163, 1.387, 10.978], [9.612, 7.793, 6.789], [8.996, 4.578, 7.665], [4.389, 8.449, 6.577], [5.712, 3.369, 7.877], [4.943, 8.138, 12.923], [4.277, 10.425, 23.343], [4.649, 10.297, 17.924], [5.75, 10.426, 21.958], [3.216, 10.437, 19.617], [2.985, 8.682, 23.715], [8.27, 6.924, 21.764], [4.423, 8.649, 19.89], [7.13, 8.602, 20.142], [0.21, 1.731, 17.706], [8.273, 3.425, 21.765], [9.644, 1.771, 19.65], [4.277, 3.425, 23.346], [6.861, 5.178, 22.249], [2.095, 10.132, 17.829], [0.543, 8.674, 18.368], [5.744, 6.926, 21.956], [0.178, 1.675, 23.766], [0.178, 8.676, 23.768], [5.9, 1.568, 18.288], [7.117, 10.326, 18.27], [8.388, 3.363, 19.543], [7.112, 1.661, 20.044], [1.886, 5.182, 20.046], [3.024, 10.426, 21.757], [5.425, 8.674, 23.771], [1.855, 8.756, 20.072], [9.529, 3.425, 23.346], [3.909, 8.584, 15.372], [1.611, 5.18, 22.244], [1.89, 1.581, 20.052], [9.128, 2.908, 17.398], [1.357, 3.409, 18.17], [1.614, 1.677, 22.242], [0.493, 6.928, 21.953], [6.955, 6.816, 18.297], [6.864, 1.675, 22.251], [4.366, 1.684, 19.703], [4.206, 2.485, 13.268], [5.896, 8.644, 18.505], [8.496, 6.918, 19.682], [5.749, 3.426, 21.959], [7.228, 5.18, 20.227], [1.614, 8.678, 22.241], [0.498, 10.427, 21.952], [0.176, 5.177, 23.768], [5.423, 5.177, 23.772], [9.827, 7.028, 18.216], [2.939, 3.322, 19.589], [9.527, 6.926, 23.345], [8.275, 10.419, 21.765], [4.372, 5.15, 19.568], [9.64, 8.725, 19.942], [6.691, 3.584, 18.291], [8.6, 10.466, 19.649], [3.022, 3.428, 21.762], [9.532, 10.423, 23.345], [8.236, 5.178, 23.719], [8.238, 1.678, 23.72], [7.901, 3.183, 15.622], [2.982, 5.182, 23.715], [4.491, 7.26, 17.73], [9.627, 4.968, 19.474], [6.863, 8.676, 22.249], [3.018, 6.935, 21.759], [0.497, 3.428, 21.953], [2.986, 1.678, 23.714], [4.274, 6.928, 23.344], [5.426, 1.675, 23.771], [3.271, 6.91, 19.589], [9.938, 10.368, 18.022], [8.236, 8.675, 23.722], [0.638, 5.384, 18.163], [0.631, 1.385, 15.752], [7.465, 5.062, 15.624], [4.279, 6.69, 15.981], [7.595, 6.637, 14.749], [0.202, 5.899, 16.149], [4.483, 3.484, 15.705], [3.997, 3.082, 17.761], [3.37, 10.096, 16.456], [1.868, 6.985, 18.198], [5.294, 1.45, 14.828], [6.466, 2.923, 14.149], [9.318, 7.288, 15.034], [0.456, 8.144, 16.221], [5.06, 4.129, 13.992], [3.321, 5.015, 16.855], [10.324, 7.108, 15.818], [6.295, 7.858, 15.295], [3.638, 1.03, 15.504], [6.529, 1.74, 16.363], [6.023, 5.241, 18.807], [3.908, 3.889, 16.738]]}, "structure_after_r2SCAN": {"cell_angstrom": [10.5, 10.5, 29.0], "elements": "O Si Si Si O O O Si O O O Si Si O Si O Si Si Si O Si O O Si O O O Si Si O O O O O Si O O Si O O Si O O O O Si O O Si O O O O Si O Si O O O Si Si O O Si O O O O O O O O Hf O O Hf O O O O Hf O O Hf Hf O Hf O O O Hf O Hf O O O O O Hf O Hf O O O Hf O O Hf O O Hf Hf O O Hf O O O O Hf Hf O O O O Hf O Hf O O Hf O O O Hf O O O Hf O Hf O O Hf O O Ga Ga O O O Ga O Ga O O O Ga O C O O O Ga C", "tags": "111000111110010001101110010110011100010110000011001010110000011100100001212122111212211222111112212121112212111121222211221111222212112222221121111111111111111111111", "positions_angstrom": [[4.676, 5.365, 14.074], [4.074, 4.862, 11.258], [6.523, 7.198, 9.22], [1.159, 3.825, 6.017], [6.919, 7.622, 6.033], [6.469, 1.469, 6.254], [10.05, 4.081, 9.883], [8.903, 3.369, 10.824], [10.097, 0.273, 13.27], [8.208, 0.223, 11.104], [3.688, 9.263, 11.137], [8.874, 3.632, 6.342], [10.361, 4.846, 8.518], [6.115, 9.79, 13.851], [3.841, 4.795, 5.821], [1.033, 4.197, 7.604], [7.846, 0.888, 6.932], [7.236, 1.01, 10.028], [4.101, 0.05, 10.211], [4.77, 3.497, 5.422], [7.142, 5.54, 11.671], [9.826, 2.56, 14.396], [1.705, 1.855, 13.081], [8.081, 8.376, 6.916], [1.217, 0.791, 8.254], [8.294, 4.436, 11.811], [1.856, 8.238, 7.434], [5.613, 8.336, 14.233], [0.524, 10.419, 9.337], [8.982, 2.022, 6.636], [10.392, 9.069, 8.886], [5.655, 4.744, 11.808], [5.64, 8.061, 10.229], [7.465, 6.589, 12.792], [2.26, 1.358, 7.151], [3.602, 4.779, 7.42], [3.718, 9.927, 8.644], [9.592, 0.708, 11.837], [2.317, 4.683, 5.228], [7.633, 2.591, 10.132], [3.048, 2.266, 12.278], [7.567, 8.204, 8.476], [1.594, 2.268, 6.002], [10.159, 4.002, 5.391], [4.715, 6.122, 5.499], [6.066, 3.047, 6.305], [3.707, 6.441, 11.059], [5.671, 0.565, 10.143], [0.318, 7.854, 7.91], [0.245, 6.421, 8.684], [0.345, 0.208, 10.824], [8.157, 9.908, 6.375], [2.948, 3.906, 11.926], [4.162, 3.597, 8.362], [9.745, 2.282, 11.62], [4.495, 7.859, 11.371], [7.372, 3.883, 5.781], [3.384, 2.216, 7.963], [7.768, 0.681, 8.517], [3.17, 9.232, 7.268], [5.41, 7.195, 6.509], [4.175, 4.129, 9.821], [7.216, 6.046, 10.102], [0.469, 1.454, 14.14], [5.585, 6.609, 8.024], [2.811, 0.039, 6.375], [3.221, 1.286, 10.858], [9.612, 7.793, 6.789], [8.996, 4.578, 7.665], [4.389, 8.449, 6.577], [5.712, 3.369, 7.877], [5.083, 7.717, 12.818], [4.667, 9.755, 22.814], [5.018, 9.708, 17.414], [6.14, 9.756, 21.429], [3.636, 9.781, 19.122], [3.375, 8.013, 23.186], [8.66, 6.254, 21.235], [4.833, 7.984, 19.276], [7.516, 7.957, 19.579], [0.688, 1.042, 17.515], [8.663, 2.755, 21.236], [10.006, 1.078, 19.275], [4.668, 2.756, 22.817], [7.252, 4.508, 21.721], [2.417, 9.656, 17.377], [0.952, 8.045, 17.886], [6.135, 6.257, 21.427], [0.568, 1.005, 23.237], [0.568, 8.007, 23.24], [6.274, 0.918, 17.814], [7.483, 9.684, 17.734], [8.797, 2.742, 19.036], [7.476, 1.043, 19.499], [2.283, 4.582, 19.525], [3.414, 9.757, 21.229], [5.815, 8.004, 23.242], [2.268, 8.091, 19.543], [9.92, 2.755, 22.818], [4.213, 8.098, 15.18], [2.001, 4.51, 21.715], [2.227, 0.903, 19.484], [9.545, 2.288, 17.093], [1.72, 2.794, 17.785], [2.005, 1.008, 21.714], [0.884, 6.259, 21.424], [7.457, 6.194, 17.74], [7.255, 1.006, 21.722], [4.738, 1.036, 19.241], [4.47, 2.246, 13.023], [6.332, 7.977, 17.89], [8.933, 6.246, 19.165], [6.14, 2.757, 21.43], [7.587, 4.52, 19.67], [2.004, 8.008, 21.713], [0.889, 9.758, 21.424], [0.566, 4.507, 23.24], [5.813, 4.507, 23.243], [10.298, 6.379, 17.708], [3.325, 2.69, 19.116], [9.917, 6.256, 22.817], [8.666, 9.75, 21.237], [4.775, 4.429, 19.049], [10.041, 8.047, 19.448], [7.129, 3.008, 17.647], [8.951, 9.768, 19.139], [3.412, 2.758, 21.233], [9.922, 9.754, 22.816], [8.626, 4.508, 23.191], [8.628, 1.008, 23.192], [8.153, 2.761, 15.49], [3.372, 4.512, 23.186], [4.996, 6.353, 17.306], [10.041, 4.352, 18.987], [7.253, 8.006, 21.72], [3.408, 6.266, 21.231], [0.887, 2.758, 21.425], [3.376, 1.009, 23.186], [4.664, 6.258, 22.815], [5.816, 1.006, 23.243], [3.694, 6.23, 19.098], [10.292, 9.696, 17.567], [8.626, 8.006, 23.193], [1.088, 4.751, 17.64], [1.027, 0.884, 15.52], [7.661, 4.639, 15.223], [4.29, 6.078, 15.656], [7.93, 6.289, 14.575], [0.657, 5.339, 15.613], [5.232, 3.207, 15.558], [4.298, 2.4, 17.29], [3.678, 9.734, 16.014], [2.361, 6.365, 17.627], [5.733, 0.993, 14.421], [6.858, 2.452, 13.762], [9.721, 6.764, 14.635], [0.935, 7.572, 15.737], [5.481, 3.737, 13.742], [3.428, 4.279, 16.381], [10.774, 6.55, 15.347], [6.665, 7.524, 15.212], [4.038, 0.668, 15.072], [6.948, 1.103, 15.912], [6.407, 4.665, 18.198], [4.274, 3.309, 16.373]]}, "run_times": ["melt and quench of 2 cells with the learned potential PET-MAD, 64 runs (165 atoms): 2,053 to 5,381 s each on 4 vCPUs (AMD EPYC, Intel Xeon).", "r²SCAN relaxation, 126 runs (165 atoms): 139 to 1,157 s each on 16 vCPUs (AMD EPYC, Intel Xeon).", "HSE06 single point, 4 runs (165 atoms): 400 to 751 s each on 16 vCPUs (AMD EPYC, Intel Xeon)."]}